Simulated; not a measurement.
{"formula": "ZnCr2O4", "space_group": "Fd-3m", "property": "the elastic constants, and the bulk, shear and Young's moduli", "method": {"name": "small strains, starting from the crystal as relaxed in AM05", "program": "VASP 6.6.1", "run_in": "AM05", "as_run": ["VASP strained the relaxed crystal, in AM05."], "in_general": "The cell is strained slightly along each independent direction, its atoms are relaxed, and the elastic constants are read from the stresses, in the ground state's own method and magnetic order. The moduli are Hill's means for a dense polycrystal at 0 K. They say how a perfect crystal gives at first, and nothing of when it yields or breaks. Our DFT code, VASP or ABINIT gives the forces and stresses, and our own scripts fit the constants to them. Outside our DFT code they also relax the atoms, and they correct VASP's stress for its cutoff."}, "notes": ["VASP strained the relaxed crystal, in AM05."], "structure": {"origin_choice": 2, "cell": {"a": 8.272}, "sites": [["Zn", "8a", 0.125, 0.125, 0.125], ["Cr", "16d", 0.5, 0.5, 0.5], ["O", "32e", 0.2612, 0.2612, 0.2612]], "relaxed_in": "AM05", "starting_structure": "a measured one from the Crystallography Open Database"}, "values": {"bulk_modulus_in_GPa": 190, "shear_modulus_in_GPa": 60, "Young's_modulus_in_GPa": 164}, "notes_on_the_results": {"notes": ["Elastic constants in GPa (atoms relaxed under strains of about 1%, averaged over magnetic domains): C₁₁ = 261, C₁₂ = 155, C₄₄ = 65.7.", "A polycrystal, by Hill's mean: bulk modulus 190 GPa, shear modulus 60.3 GPa, Young's modulus 164 GPa, Poisson's ratio 0.36."]}, "run_times": {"this_calculation": ["The learned potential PET-OMat, finite-difference Hessian to precondition DFT's relaxation, 5 runs (28 atoms): 11 to 15 s each on 4 vCPUs (AMD EPYC), summing to 64 s.", "VASP, AM05 relaxation in a fixed cell for the elastic constants, 5 runs (28 atoms, 64 k-points, spin-polarised): from 5.3 min (2 steps) to 19 min (4 steps) on 32 vCPUs, summing to 72 min.", "Together these used 38 vCPU-hours."]}}